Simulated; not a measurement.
{"material": "amorphous SiO₂/largely crystalline HfO₂ with an oxide layer of 75% P and 25% Ba", "family": "dipole layers between amorphous silica and largely crystalline hafnia", "design": {"dopant": "P", "codopant": "Ba", "share": 25}, "added_cations_1e14_per_cm2": {"Ba": 1.81, "P": 5.44}, "method": "Learned potentials made this structure. NEP89 quenched the two films, and PET-MAD relaxed them, and then, with every mass set to 25 u, melted the middle of the stack at 5000 K, held it at 3200 K for 4.5 ps, cooled it to 1400 K in 9 ps and then to 100 K, and relaxed it. r²SCAN at 500 eV (PAW, Γ point, dipole correction) then relaxed it for up to 12 steps, towards 0.12 eV/Å. Atoms tagged 0 stayed where the potentials put them, and those tagged 2 moved as one body. The undoped stacks' and crystalline oxides' values were calculated beforehand in the DFT code, with the same PAW files. A threshold shift is the vacuum step of a blank, which is the same stack with a layer of HfO₂, less this stack's. In trials with P alone, no chain of bonds joined the silica to the hafnia in 3 of 16 cells. The shift of such a cell is that of two separate faces with the oxide between them, and not of a bonded gate stack.", "check_against_measurements": "This method missed its check: for six elements, differences between mean shifts were 0.32 V off, where 0.25 was allowed and predicting no change gives 0.44. That supports a large change's direction, and not its size. The other quantities are unchecked. No measured shift was compared for Ba. No measured shift was compared for P.", "limits": "There is no silicon channel, gate metal or fixed charge, and the layer was put at the interface by hand. The potentials have no explicit long-range electrostatics. PET-MAD's energies favour large dipoles more than r²SCAN's do, so it probably exaggerates differences between layers. The slab's free faces can set its gap. The melt's height is fixed by an assumed volume for each oxide, which the added thickness mostly repeats.", "note": "This is one small glass. Its step scatters from glass to glass by 0.6 to 1.2 V, depending on the layer, so only the mean of many is a prediction. A state's shares are as the DFT code divides it among the atoms, and another division would give other shares.", "zero_of_the_shifts": "The blank only adds HfO₂ to HfO₂, which should shift nothing, yet its vacuum step lies 0.26 ± 0.05 V from that of the stack with no layer, for an unknown cause. So the zero of these shifts is unsure by about that much, and those from the blank were mostly more negative than the measured ones.", "threshold_shift_of_all_cells_V": {"mean": -0.817, "standard_error": 0.097, "cells": 127, "mean_from_the_stack_with_no_layer": -0.553}, "r2SCAN": {"vacuum_step_hafnia_less_silica_eV": -0.107, "slab_gap_eV": 4.347, "highest_filled_state_shares": {"O": 0.95, "Si": 0.0, "Hf": 0.05, "P": 0.0, "Ba": 0.0}, "lowest_empty_state_shares": {"O": 0.7, "Si": 0.26, "Hf": 0.01, "P": 0.03, "Ba": 0.01}, "threshold_shift_V": -1.321, "largest_force_left_eV_per_angstrom": 0.103, "dopants": {"Ba": {"effective_coordination_number": 6.41, "oxygen_bond_angstrom": 2.745, "share_of_its_oxygens_on_Si": 0.07, "share_of_its_oxygens_on_Hf": 0.4}, "P": {"effective_coordination_number": 3.59, "oxygen_bond_angstrom": 1.527, "share_of_its_oxygens_on_Si": 0.0, "share_of_its_oxygens_on_Hf": 0.47}}, "Si_O_Si_bridges": 48, "oxygens_on_one_Si": 0, "O_O_bonds": 0}, "structure_from_the_learned_potentials": {"cell_angstrom": [10.5, 10.5, 30.0], "elements": "O Si Si Si O O O Si O O O Si Si O Si O Si Si Si O Si O O Si O O O Si Si O O O O O Si O O Si O O Si O O O O Si O O Si O O O O Si O Si O O O Si Si O O Si O O O O O O O O O O O O O O O Hf O O O Hf O O O Hf O O Hf O Hf O O O O Hf O O O Hf O O Hf O O Hf Hf Hf O O O Hf O Hf O O O O O Hf Hf Hf Hf O O O Hf Hf O O Hf O O O Hf Hf Hf O Hf O O O P P P O Ba O O O O O O O P O O O O O P O Ba O O O P", "tags": "0011110000011011100100011010011000111010011111001101010011111000110111101221211111121212122121112112222112212112212122121212211112221222112122211111111111111111111111111", "positions_angstrom": [[3.377, 3.662, 5.778], [4.443, 4.417, 6.762], [7.152, 6.555, 8.946], [3.831, 1.149, 12.129], [7.619, 6.916, 12.123], [1.452, 6.449, 11.878], [4.053, 10.207, 8.227], [3.452, 9.07, 7.224], [10.32, 10.194, 5.592], [0.429, 7.787, 6.875], [9.6, 4.135, 7.09], [3.626, 8.856, 11.824], [4.839, 10.359, 9.639], [0.727, 4.237, 5.135], [4.78, 3.839, 12.338], [4.154, 1.031, 10.543], [0.875, 7.837, 11.218], [1.226, 7.245, 8.224], [0.24, 4.218, 8.208], [3.417, 4.7, 12.674], [5.361, 7.169, 6.707], [0.87, 9.965, 8.047], [9.397, 2.346, 5.101], [8.37, 8.081, 11.244], [0.791, 1.21, 9.914], [4.699, 8.564, 6.32], [8.264, 1.848, 10.754], [9.644, 3.925, 5.503], [10.428, 0.563, 8.722], [2.018, 8.967, 11.516], [9.068, 10.401, 9.278], [4.219, 6.012, 6.64], [7.773, 5.666, 7.734], [6.551, 6.678, 5.715], [1.368, 2.272, 10.974], [4.786, 3.586, 10.738], [9.95, 3.706, 9.535], [0.819, 9.331, 6.547], [4.654, 2.313, 12.94], [2.749, 7.837, 8.062], [1.814, 3.294, 5.981], [8.191, 7.581, 9.681], [2.261, 1.635, 12.185], [3.961, 10.161, 12.769], [6.098, 4.721, 12.654], [3.031, 6.053, 11.841], [6.019, 4.172, 6.37], [0.948, 5.666, 8.32], [7.856, 0.317, 10.26], [6.412, 0.271, 9.503], [9.992, 1.498, 7.469], [9.902, 8.157, 11.777], [1.41, 1.772, 5.571], [3.616, 4.17, 9.792], [2.364, 9.515, 6.096], [7.235, 5.285, 6.225], [3.872, 7.348, 12.367], [2.229, 3.386, 10.184], [0.667, 7.769, 9.633], [9.232, 3.174, 10.906], [7.19, 5.41, 11.659], [4.112, 3.984, 8.287], [5.928, 7.349, 8.235], [10.37, 1.303, 5.887], [6.63, 5.568, 10.132], [0.064, 2.817, 11.812], [1.483, 3.366, 7.579], [7.793, 9.615, 11.38], [4.584, 9.004, 10.511], [8.448, 4.377, 11.617], [3.382, 5.716, 10.27], [8.346, 4.826, 5.108], [9.31, 6.577, 15.09], [3.403, 5.34, 23.081], [10.402, 0.089, 23.078], [8.695, 4.005, 21.068], [6.902, 7.868, 22.891], [7.048, 9.539, 19.075], [5.007, 3.975, 20.759], [5.356, 5.545, 19.557], [5.253, 6.762, 21.24], [1.607, 1.483, 21.239], [0.543, 8.672, 16.742], [10.403, 3.866, 24.467], [10.373, 1.501, 19.369], [8.651, 2.573, 24.838], [10.324, 9.466, 19.354], [1.652, 1.203, 23.361], [10.381, 6.75, 19.376], [5.151, 7.825, 24.846], [3.403, 3.865, 24.464], [5.24, 1.465, 21.132], [5.154, 1.202, 23.361], [2.31, 8.674, 18.64], [1.6, 6.69, 21.22], [8.635, 1.484, 21.248], [3.401, 2.614, 22.878], [8.701, 0.221, 19.581], [3.354, 0.951, 19.484], [1.656, 5.013, 24.898], [3.402, 0.087, 23.075], [8.652, 6.458, 23.378], [1.652, 2.572, 24.832], [3.216, 3.077, 16.26], [1.537, 5.492, 19.483], [8.653, 10.269, 24.895], [10.403, 5.342, 23.085], [6.874, 8.208, 20.719], [10.401, 9.122, 24.474], [1.477, 0.18, 19.539], [4.72, 9.623, 17.604], [5.152, 2.571, 24.833], [10.395, 2.618, 22.88], [8.711, 5.436, 19.593], [5.153, 5.012, 24.896], [10.37, 8.12, 20.83], [10.393, 7.869, 22.892], [8.65, 7.826, 24.853], [6.972, 6.835, 19.222], [6.901, 2.616, 22.878], [3.46, 6.346, 19.486], [8.652, 1.206, 23.364], [6.935, 2.869, 20.737], [5.154, 6.454, 23.374], [6.904, 3.865, 24.466], [8.584, 9.283, 21.088], [1.745, 9.239, 21.027], [1.778, 3.992, 20.895], [3.339, 7.977, 20.759], [3.402, 9.121, 24.47], [6.904, 5.341, 23.083], [1.654, 10.268, 24.892], [10.439, 2.908, 20.778], [5.151, 10.268, 24.893], [1.65, 7.826, 24.845], [8.654, 5.014, 24.899], [5.341, 0.384, 19.202], [3.381, 2.64, 20.725], [6.902, 9.12, 24.472], [10.401, 4.26, 19.202], [1.652, 6.455, 23.375], [6.903, 0.088, 23.078], [3.4, 7.866, 22.89], [8.615, 6.738, 21.23], [9.353, 5.425, 16.004], [4.516, 8.579, 16.53], [5.111, 5.773, 16.207], [1.69, 6.531, 17.422], [7.724, 8.176, 16.723], [3.034, 3.634, 18.747], [9.888, 4.107, 15.616], [1.28, 0.467, 17.427], [2.95, 8.434, 16.231], [4.952, 9.209, 20.475], [8.89, 5.678, 17.398], [0.204, 0.21, 15.191], [0.151, 10.313, 16.633], [5.357, 8.748, 15.33], [4.815, 4.709, 17.464], [7.07, 1.525, 19.239], [4.953, 2.216, 17.931], [6.577, 5.779, 15.966], [3.951, 3.268, 17.534], [7.0, 4.32, 19.264], [1.29, 2.52, 14.76], [9.244, 10.398, 17.234], [4.864, 7.131, 17.179], [4.087, 5.645, 15.178], [1.854, 8.02, 17.335]]}, "structure_after_r2SCAN": {"cell_angstrom": [10.5, 10.5, 30.0], "elements": "O Si Si Si O O O Si O O O Si Si O Si O Si Si Si O Si O O Si O O O Si Si O O O O O Si O O Si O O Si O O O O Si O O Si O O O O Si O Si O O O Si Si O O Si O O O O O O O O O O O O O O O Hf O O O Hf O O O Hf O O Hf O Hf O O O O Hf O O O Hf O O Hf O O Hf Hf Hf O O O Hf O Hf O O O O O Hf Hf Hf Hf O O O Hf Hf O O Hf O O O Hf Hf Hf O Hf O O O P P P O Ba O O O O O O O P O O O O O P O Ba O O O P", "tags": "0011110000011011100100011010011000111010011111001101010011111000110111101221211111121212122121112112222112212112212122121212211112221222112122211111111111111111111111111", "positions_angstrom": [[3.377, 3.662, 5.778], [4.443, 4.417, 6.762], [7.151, 6.556, 8.949], [3.826, 1.16, 12.117], [7.598, 6.937, 12.12], [1.454, 6.452, 11.878], [4.053, 10.207, 8.227], [3.452, 9.07, 7.224], [10.32, 10.194, 5.592], [0.429, 7.787, 6.875], [9.6, 4.135, 7.09], [3.621, 8.868, 11.808], [4.843, 10.372, 9.638], [0.727, 4.237, 5.135], [4.777, 3.844, 12.338], [4.161, 1.049, 10.53], [0.873, 7.838, 11.218], [1.226, 7.245, 8.224], [0.24, 4.218, 8.208], [3.412, 4.708, 12.677], [5.361, 7.169, 6.707], [0.87, 9.965, 8.047], [9.397, 2.346, 5.101], [8.36, 8.092, 11.242], [0.795, 1.223, 9.901], [4.699, 8.564, 6.32], [8.256, 1.867, 10.755], [9.644, 3.925, 5.503], [10.428, 0.563, 8.722], [2.017, 8.968, 11.486], [9.066, 10.416, 9.28], [4.219, 6.012, 6.64], [7.773, 5.666, 7.734], [6.551, 6.678, 5.715], [1.36, 2.289, 10.966], [4.773, 3.594, 10.738], [9.93, 3.712, 9.519], [0.819, 9.331, 6.547], [4.651, 2.32, 12.933], [2.749, 7.837, 8.062], [1.814, 3.294, 5.981], [8.182, 7.589, 9.677], [2.268, 1.669, 12.163], [3.943, 10.175, 12.744], [6.1, 4.715, 12.641], [3.036, 6.07, 11.844], [6.019, 4.172, 6.37], [0.948, 5.666, 8.32], [7.854, 0.335, 10.263], [6.415, 0.281, 9.495], [9.992, 1.498, 7.469], [9.895, 8.16, 11.757], [1.41, 1.772, 5.571], [3.607, 4.178, 9.792], [2.364, 9.515, 6.096], [7.235, 5.285, 6.225], [3.883, 7.364, 12.338], [2.21, 3.407, 10.166], [0.662, 7.76, 9.629], [9.226, 3.194, 10.904], [7.185, 5.427, 11.661], [4.112, 3.984, 8.287], [5.928, 7.349, 8.235], [10.37, 1.303, 5.887], [6.626, 5.573, 10.132], [0.063, 2.846, 11.793], [1.483, 3.366, 7.579], [7.791, 9.628, 11.373], [4.59, 9.019, 10.5], [8.456, 4.412, 11.604], [3.383, 5.723, 10.27], [8.346, 4.826, 5.108], [9.619, 6.99, 14.809], [3.785, 5.774, 22.796], [10.784, 0.523, 22.793], [9.081, 4.437, 20.782], [7.284, 8.301, 22.606], [7.404, 9.965, 18.788], [5.376, 4.402, 20.502], [5.722, 5.965, 19.297], [5.64, 7.193, 20.958], [1.989, 1.911, 20.945], [0.868, 9.047, 16.497], [10.785, 4.3, 24.182], [10.756, 1.932, 19.071], [9.033, 3.006, 24.554], [10.714, 9.899, 19.084], [2.034, 1.637, 23.076], [10.759, 7.182, 19.087], [5.534, 8.259, 24.562], [3.785, 4.298, 24.179], [5.613, 1.887, 20.83], [5.536, 1.636, 23.076], [2.674, 9.103, 18.344], [1.979, 7.128, 20.931], [9.023, 1.917, 20.954], [3.783, 3.047, 22.593], [9.073, 0.64, 19.29], [3.72, 1.404, 19.16], [2.038, 5.446, 24.613], [3.784, 0.52, 22.79], [9.034, 6.892, 23.093], [2.034, 3.006, 24.547], [3.628, 3.509, 15.989], [1.921, 5.93, 19.206], [9.035, 10.703, 24.61], [10.785, 5.776, 22.801], [7.246, 8.632, 20.43], [10.784, 9.556, 24.189], [1.855, 0.613, 19.25], [5.071, 10.096, 17.274], [5.535, 3.005, 24.548], [10.777, 3.051, 22.595], [9.088, 5.861, 19.317], [5.535, 5.445, 24.612], [10.747, 8.548, 20.548], [10.776, 8.303, 22.607], [9.032, 8.26, 24.568], [7.33, 7.263, 18.928], [7.283, 3.049, 22.594], [3.842, 6.792, 19.205], [9.034, 1.639, 23.079], [7.318, 3.291, 20.457], [5.537, 6.888, 23.09], [7.286, 4.298, 24.181], [8.955, 9.71, 20.789], [2.137, 9.683, 20.736], [2.16, 4.423, 20.608], [3.715, 8.415, 20.49], [3.785, 9.554, 24.185], [7.287, 5.774, 22.798], [2.036, 10.701, 24.607], [10.818, 3.333, 20.49], [5.534, 10.701, 24.608], [2.032, 8.26, 24.56], [9.036, 5.447, 24.614], [5.714, 0.823, 18.919], [3.755, 3.076, 20.443], [7.285, 9.554, 24.188], [10.786, 4.692, 18.914], [2.035, 6.889, 23.09], [7.286, 0.521, 22.793], [3.782, 8.299, 22.605], [8.987, 7.171, 20.938], [9.623, 5.836, 15.718], [4.836, 9.059, 16.202], [5.415, 6.252, 15.89], [2.077, 6.939, 17.131], [8.003, 8.6, 16.444], [3.422, 4.12, 18.462], [10.127, 4.504, 15.341], [1.588, 0.884, 17.076], [3.266, 8.889, 15.93], [5.316, 9.646, 20.183], [9.177, 6.094, 17.116], [0.437, 0.504, 14.899], [0.449, 10.659, 16.354], [5.633, 9.233, 14.974], [5.198, 5.189, 17.162], [7.452, 1.951, 18.954], [5.358, 2.718, 17.696], [6.864, 6.248, 15.568], [4.349, 3.744, 17.263], [7.369, 4.747, 19.008], [1.544, 2.844, 14.757], [9.564, 10.77, 16.995], [5.216, 7.62, 16.847], [4.334, 6.116, 14.926], [2.208, 8.429, 17.058]]}, "run_times": ["melt and quench of 2 cells with the learned potential PET-MAD, 64 runs (169 atoms): 2,009 to 7,471 s each on 4 vCPUs (AMD EPYC, Intel Xeon).", "r²SCAN relaxation, 128 runs (169 atoms): 152 to 1,384 s each on 16 vCPUs (AMD EPYC, Intel Xeon).", "HSE06 single point, 4 runs (169 atoms): 619 to 763 s each on 16 vCPUs (AMD EPYC)."]}